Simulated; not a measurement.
{"formula": "Ba2InP2", "space_group": "Cmc2_1", "property": "phonon spectrum", "method": {"name": "harmonic phonons by finite displacements in r²SCAN+rVV10", "program": "Our DFT code for the forces and phonopy 4.13 for the interpolation, with our own scripts for the force constants and sums", "known_error": "In our tests of r²SCAN, 11 of 136 crystals with a measured structure had an imaginary mode, and in 7 crystals whose lowest mode was at 20i to 73i cm⁻¹, VASP's lay within 9 cm⁻¹ of it."}, "notes": ["The force constants are from frozen waves at 6 distinct wavevectors, on a superlattice that is at least 8 Å across.", "The electrons are smeared by 0.15 eV, which weakens any anomaly that comes from the Fermi surface.", "The zone's boundary is listed only where a wave doubles the cell.", "In a metal an imaginary mode can depend on the functional: in our test on a compound without moments, one of about 70i cm⁻¹ in r²SCAN was a real 75 in PBEsol.", "The k-points can move a metal's low modes far: in our tests a denser mesh raised one by half in one metal, and made a large imaginary one real in another.", "The dispersion's lines are in the reciprocal axes of the conventional cell, and run from Γ up to the wave that doubles the primitive cell. A point with * is interpolated, which is least sure for the lowest branches, and can make a real mode imaginary. On a superlattice under 10 Å across, a low mode with * can be off by half or more, as one was in our test of HfVGe.", "A negative frequency is an imaginary one.", "Wavevectors q are in the reciprocal axes of the conventional cell. After ≡ comes the shortest equivalent one."], "caution": "Some of these results are doubtful; see the notes after them.", "structure": {"cell": {"a": 4.315, "b": 16.432, "c": 8.984}, "sites": [["Ba", "4a", 0, 0.0465, 0], ["Ba", "4a", 0, 0.1896, 0.37], ["In", "4a", 0, 0.4015, 0.1659], ["P", "4a", 0, 0.1833, 0.7396], ["P", "4a", 0, 0.4562, 0.7857]], "relaxed_in": "r²SCAN+rVV10", "starting_structure": "a calculated one from the Alexandria database"}, "values": {"has_imaginary_modes": true, "most_imaginary_frequency_cm-1": -51, "most_imaginary_at": "q = (1, 0, 0) ≡ (0, 1, 0)", "highest_frequency_cm-1": 277, "optical_frequencies_at_gamma_cm-1": [47, 53, 60, 60, 65, 72, 75, 75, 80, 85, 95, 100, 102, 118, 125, 150, 154, 168, 170, 184, 185, 232, 239, 240, 241, 246, 269], "frequencies_at_zone_boundary_cm-1": {"q = (1, 0, 0) ≡ (0, 1, 0)": [-51, 19, 39, 46, 55, 61, 63, 64, 76, 77, 81, 84, 92, 96, 97, 99, 109, 117, 126, 159, 170, 174, 185, 185, 222, 238, 239, 240, 262, 275], "q = (1/2, 1/2, 0)": [-48, 57, 59, 60, 67, 69, 74, 75, 78, 85, 87, 87, 89, 93, 101, 115, 117, 128, 144, 164, 167, 167, 212, 217, 224, 228, 238, 257, 262, 263], "q = (0, 0, 1/2)": [27, 27, 40, 40, 42, 42, 63, 63, 70, 70, 83, 83, 95, 95, 106, 106, 114, 114, 158, 158, 178, 178, 184, 184, 240, 240, 240, 240, 262, 262], "q = (1, 0, 1/2) ≡ (0, 1, 1/2)": [31, 31, 49, 49, 52, 52, 64, 64, 76, 76, 84, 84, 95, 95, 102, 102, 111, 111, 155, 155, 182, 182, 185, 185, 235, 235, 240, 240, 273, 273], "q = (1/2, 1/2, 1/2)": [50, 50, 61, 61, 70, 70, 78, 78, 83, 83, 87, 87, 92, 92, 112, 112, 122, 122, 160, 160, 168, 168, 218, 218, 233, 233, 251, 251, 263, 263]}, "dispersion_cm-1": {"(ζ, 0, 0)": {"ζ = 0": [0, 0, 0, 47, 53, 60, 60, 65, 72, 75, 75, 80, 85, 95, 100, 102, 118, 125, 150, 154, 168, 170, 184, 185, 232, 239, 240, 241, 246, 269], "ζ = 1/2*": [-48, 57, 59, 59, 66, 69, 74, 76, 79, 83, 86, 88, 89, 92, 103, 113, 118, 128, 144, 164, 167, 168, 212, 220, 220, 230, 238, 257, 261, 263], "ζ = 1": [-51, 19, 39, 46, 55, 61, 63, 64, 76, 77, 81, 84, 92, 96, 97, 99, 109, 117, 126, 159, 170, 174, 185, 185, 222, 238, 239, 240, 262, 275]}, "(0, ζ, 0)": {"ζ = 0": [0, 0, 0, 47, 53, 60, 60, 65, 72, 75, 75, 80, 85, 95, 100, 102, 118, 125, 150, 154, 168, 170, 184, 185, 232, 239, 240, 241, 246, 269], "ζ = 1/2*": [-32, 23, 27, 36, 57, 57, 63, 67, 74, 76, 77, 80, 88, 95, 99, 105, 112, 125, 134, 157, 169, 172, 184, 185, 226, 237, 239, 240, 257, 272], "ζ = 1": [-51, 19, 39, 46, 55, 61, 63, 64, 76, 77, 81, 84, 92, 96, 97, 99, 109, 117, 126, 159, 170, 174, 185, 185, 222, 238, 239, 240, 262, 275]}, "(0, 0, ζ)": {"ζ = 0": [0, 0, 0, 47, 53, 60, 60, 65, 72, 75, 75, 80, 85, 95, 100, 102, 118, 125, 150, 154, 168, 170, 184, 185, 232, 239, 240, 241, 246, 269], "ζ = 1/6*": [-9, 14, 23, 44, 47, 57, 61, 65, 73, 74, 77, 80, 87, 99, 100, 103, 117, 121, 155, 155, 170, 171, 184, 185, 234, 239, 240, 241, 248, 269], "ζ = 1/4*": [-6, 21, 33, 41, 43, 54, 60, 66, 72, 73, 79, 80, 89, 99, 102, 103, 117, 118, 156, 157, 173, 173, 184, 185, 236, 240, 240, 241, 251, 269], "ζ = 1/2": [27, 27, 40, 40, 42, 42, 63, 63, 70, 70, 83, 83, 95, 95, 106, 106, 114, 114, 158, 158, 178, 178, 184, 184, 240, 240, 240, 240, 262, 262]}}, "density_of_states": {"bin_width_cm-1": 20, "percent_of_modes": [1, 4, 9, 16, 16, 11, 2, 5, 8, 3, 4, 8, 8, 5], "percent_imaginary": 1.4}, "mean_frequency_cm-1": null, "zero_point_energy_meV_per_atom": null, "vibrational_entropy_J_per_K_mol_atoms": null, "isochoric_heat_capacity_J_per_K_mol_atoms": null}, "ground_state": {"method": "r²SCAN+rVV10", "program": "our DFT code", "energy_above_hull_meV_per_atom": 104, "magnetic_order": "none"}, "notes_on_the_results": {"notes": ["The imaginary modes weren't calculated again with more k-points, although too few can make one where the bands are steep.", "There are imaginary modes at 2 of the 6 wavevectors that were calculated. The lowest calculated mode is 51i cm⁻¹ at the zone-boundary point q = (1, 0, 0) ≡ (0, 1, 0). It has 45% of its kinetic energy on Ba, 40% on P and 15% on In, and moves the atoms mostly along c. P moves furthest. So the crystal, as calculated, would distort at 0 K, unless zero-point motion prevents it. Heat can make such a structure stable, which harmonic phonons can't show.", "The sums over the modes don't count as values, since they need every mode to be real. With every imaginary mode, which is 1.4% of all, taken as a real one of the same size, the sums over the zone give a mean frequency of 131 cm⁻¹, a zero-point energy of 24.4 meV per atom, and at 298 K an entropy of 41.3 and a heat capacity of 23.9 J/(K·mol of atoms)."]}, "run_times": {"this_property": ["Our DFT code, r²SCAN+rVV10 single point, 81 runs: from 12 s (10 atoms, 256 k-points) to 89 s (20 atoms, 128 k-points) on 16 vCPUs, summing to 60 min.", "phonopy, phonon spectrum and thermal properties from given force constants (10 atoms): 2 s on 4 vCPUs (AMD EPYC).", "phonopy, phonon density of states from given force constants (10 atoms): 2 s on 4 vCPUs (AMD EPYC).", "phonopy, phonon dispersion from given force constants (10 atoms): 1 s on 4 vCPUs (AMD EPYC).", "Together these used 16 vCPU-hours."]}}